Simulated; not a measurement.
{"formula": "Bi4O3(BO3)2", "space_group": "P2_1/c", "property": "the electronic and static permittivities, Born charges and optical vibrations at Γ", "method": {"name": "the dielectric response, starting from the crystal as relaxed in r²SCAN+rVV10", "program": "our DFT code", "run_in": "r²SCAN+rVV10", "as_run": ["Our DFT code calculated the response to a field by perturbation theory in r²SCAN, and the vibrations at Γ from displacements in r²SCAN+rVV10, for the relaxed crystal."], "by_quantity": ["birefringence: r²SCAN, of the electrons alone, at long wavelengths; in size", "electronic permittivity: r²SCAN", "refractive index: r²SCAN, of the electrons alone, at long wavelengths"], "in_general": "Perturbation theory gives the electronic permittivity and, except in most magnets, the Born charges. Where it can't take the ground state's functional, another stands in. Harmonic vibrations give the ions' part. Against measurements, r²SCAN's electronic permittivity was typically 5% off (HSE06's 2%), at worst 31% high or 66% low, and the top frequency 3%. Across 120 crystals, r²SCAN's static permittivity was typically 4% off below 20, and 21% above. Our DFT code gives the electrons' response and force constants. A repeat uses VASP. Our own scripts take slopes where runs give only forces or Berry phases, impose symmetry and sum rules, find the modes, and apply Gonze and Lee's formulas."}, "notes": ["Our DFT code calculated the response to a field by perturbation theory in r²SCAN, and the vibrations at Γ from displacements in r²SCAN+rVV10, for the relaxed crystal."], "structure": {"cell": {"a": 11.08, "b": 6.578, "c": 11.035, "beta": 91.08}, "sites": [["Bi", "4e", 0.0032, 0.0727, 0.1595], ["Bi", "4e", 0.1568, 0.5591, 0.0195], ["Bi", "4e", 0.3064, 0.0442, 0.9922], ["Bi", "4e", 0.4905, 0.0179, 0.3459], ["B", "4e", 0.2507, 0.233, 0.7662], ["B", "4e", 0.2754, 0.7457, 0.2457], ["O", "4e", 0.0003, 0.6015, 0.8927], ["O", "4e", 0.1169, 0.6018, 0.5043], ["O", "4e", 0.1598, 0.6781, 0.2211], ["O", "4e", 0.1762, 0.2292, 0.8664], ["O", "4e", 0.2122, 0.1839, 0.1583], ["O", "4e", 0.3132, 0.7071, 0.8614], ["O", "4e", 0.353, 0.7385, 0.6486], ["O", "4e", 0.3637, 0.1529, 0.7833], ["O", "4e", 0.4215, 0.156, 0.5143]], "relaxed_in": "r²SCAN+rVV10", "starting_structure": "a measured one from the Crystallography Open Database"}, "values": {"electronic_permittivity": "5.06 (in r²SCAN)", "static_permittivity": 36.5, "refractive_index": "2.25 (in r²SCAN)", "birefringence": "0.039 (in r²SCAN)", "lowest_optical_vibration_at_Γ_in_cm⁻¹": 43, "highest_vibration_at_Γ_without_the_longitudinal_shift_in_cm⁻¹": 1325, "highest_vibration_at_Γ_with_the_longitudinal_shift_in_cm⁻¹": 1331}, "notes_on_the_results": {"notes": ["Electronic permittivity ε∞, with the ions held: 4.95 along b, and from 5.10 to 5.13 in the plane of a and c, with a mean of 5.06. Well below the gap and above the vibrations, the mean gives a refractive index of 2.250, and the birefringence is 0.039.", "Born charges in e, as means over directions, with their range over an element's sites: Bi +4.42 to +4.78, B +2.23 to +2.25, O −2.75 to −2.37.", "Static permittivity, with the ions free and the cell held: 56.0 along b, and from 19.2 to 34.3 in the plane of a and c, with a mean of 36.5. Of the 31.4 that the ions add to the mean, 4.70 comes from the vibration at 78 cm⁻¹ (kinetic energy 72% Bi and 25% O), 4.64 from that at 163 cm⁻¹ (53% O and 38% Bi) and 4.05 from that at 60 cm⁻¹ (83% Bi and 16% O). The lowest vibration that adds 0.1 or more is at 43 cm⁻¹ (94% Bi), and adds 0.15. The polar vibrations' mean frequency, weighted by what each adds and taken over inverse squares, is 90 cm⁻¹.", "Optical vibrations at Γ, without the longitudinal shift, run from 43 to 1325 cm⁻¹, and number 177. The lowest one's kinetic energy is 93% Bi, and the highest one's 74% B and 26% O. With the field that a long polar wave brings, the highest frequency in any direction is 1331 cm⁻¹."]}, "run_times": {"this_calculation": ["Our DFT code, r²SCAN+rVV10 finite-difference Γ-point phonons with their ground state (60 atoms, 12 k-points): 17 min on 16 vCPUs (AMD EPYC).", "Our DFT code, r²SCAN DFPT permittivity and Born charges with their ground state (60 atoms, 12 k-points, further k-points of its own for the field's response): 68 s on 16 vCPUs (AMD EPYC).", "Together these used 4.8 vCPU-hours."]}}